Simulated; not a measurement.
{"formula": "CH3CoNa3O7P2", "space_group": "P2_1/m", "property": "surface energy and band edges", "of": {"face": "(1 1 0)", "terminations": ["HO (out of NaHO2), with Co at 0.68 Å beneath it as cut", "H, with NaO (out of NaHO2) at 0.18 Å and O at 0.33 Å beneath it as cut"]}, "method": {"name": "r²SCAN+rVV10 on a slab, with HSE06 for the band edges that are marked so", "program": "dft", "known_error": "Magnets with a gap are untested, and on ten faces of other crystals ionisation energies were on average 0.8 eV too low in r²SCAN and 0.4 eV off in HSE06, and up to 1.7 and 1.1 too low."}, "notes": ["The slab was started in the crystal's magnetic order, and no other was tried at the face.", "The band edges are the crystal's own, and leave out the face's states in the gap, which either side may hold.", "The moments are sizes, for each element's outermost atoms, however deep those lie. Each is within a sphere whose radius is about 0.4 of its atom's shortest bond, so a change in that bond at the face changes the value by that alone.", "The cut isn't flat, but goes round some atoms.", "The cut breaks 9.0 Na–O (2.22 to 2.45 Å) and 3.9 Co–O (2.00 to 2.21 Å) bonds per nm², for the two new faces together.", "The slab's two sides differ, so its energy and stress are their means, and any pair of numbers is in the order of the terminations.", "The slab's atoms weren't shaken in DFT, so any distortion that orders the orbitals at the face may have been missed. In our tests with a U on six faces whose ions have a choice of orbitals, shaking lowered two surface energies, by 12 and 23%.", "The slab is bare and stoichiometric. A learned potential (PET-OMat) chose its cut and starting positions, from which r²SCAN+rVV10 relaxed it, with its middle held. A reconstruction may have been missed.", "The remaining notes are on the crystal's structure and ground state.", "Without a U, the gap in r²SCAN+rVV10 of a compound with moments on an open d shell can be several times too narrow.", "r²SCAN+rVV10 can choose the wrong magnetic order, or give one to a crystal that really has none."], "caution": "Some of these results are doubtful; see the notes after them.", "structure": {"cell": {"a": 7.588, "b": 7.291, "c": 7.862, "beta": 117.97}, "sites": [["Na", "2e", 0.382, 0.25, 0.2731], ["Na", "4f", 0.2005, 0.002, 0.4731], ["Co", "2a", 0, 0, 0], ["H", "2e", 0.121, 0.25, 0.8796], ["H", "4f", 0.4738, 0.13, 0.9545], ["C", "2e", 0.5645, 0.25, 0.9637], ["P", "2e", 0.6032, 0.25, 0.7536], ["P", "2e", 0.7851, 0.25, 0.1979], ["O", "2e", 0.1035, 0.25, -0.0066], ["O", "2e", 0.3977, 0.25, 0.5763], ["O", "2e", 0.7068, 0.25, 0.3456], ["O", "4f", 0.095, 0.5748, 0.7827], ["O", "4f", 0.2826, 0.5733, 0.2381]], "relaxed_in": "r²SCAN+rVV10", "starting_structure": "a measured one from the Crystallography Open Database", "slab": {"atoms": 170, "thickness_A": 24.7, "surface_cell": {"a": 7.86, "b": 10.52, "gamma": 70.2}}}, "values": {"mean_surface_energy_J_per_m2": 0.5, "ionisation_energy_eV": [3.37, 3.63], "electron_affinity_eV": [1.59, 1.86], "ionisation_energy_hse06_eV": [4.95, 5.22], "electron_affinity_hse06_eV": [0.25, 0.52], "empty_surface_states_below_conduction_bottom_eV": 0.21, "mean_tensile_surface_stress_averaged_over_directions_N_per_m": 0.5, "outer_atoms_move_out_from_slab_middle_A": [{"O": 0.02, "H": 1.05}, {"H": 0.06}], "moment_within_spheres_of_topmost_atoms_μB": [{"Co": 2.38}, {"Co": 2.51}], "their_moment_within_spheres_in_the_crystal_μB": [{"Co": 2.53}, {"Co": 2.53}]}, "ground_state": {"method": "r²SCAN+rVV10", "program": "dft", "energy_above_hull_meV_per_atom": 74, "magnetic_order": "antiferromagnetic"}, "notes_on_the_results": {"notes": ["Relaxing moves H atoms by up to 2.6 Å, so the values are of a face that has rearranged, and may no longer end as it was cut."]}, "run_times": {"this_property": ["The learned potential PET-OMat, first guess at the structure, which DFT may not use (34 atoms): 13 s on 4 vCPUs (AMD EPYC).", "The learned potential PET-OMat, screening and relaxations of candidate slabs, 4 runs: from 4.7 min (at most 96 atoms, 1 face) to 28 min (at most 200 atoms, 11 faces) on 16 vCPUs (AMD EPYC), summing to 49 min.", "r²SCAN+rVV10 single point, 17 runs (spin-polarised): from 19 s (34 atoms, 30 k-points) to 5.3 min (170 atoms, 6 k-points, cell with vacuum) on 16 vCPUs, summing to 30 min.", "r²SCAN+rVV10 relaxation in a fixed cell, 8 runs (spin-polarised, cell with vacuum): from 77 s (68 atoms, 9 k-points, 6 steps) to 9.4 min (102 atoms, 6 k-points, 6 steps) on 16 vCPUs (Intel Xeon), summing to 40 min.", "r²SCAN+rVV10 single point with band energies, 5 runs (spin-polarised): from 18 s (34 atoms, 3×3×3 k-mesh, bands at 1 k-point) to 6.8 min (102 atoms, 16 k-points, bands at 20 k-points, cell with vacuum) on 16 vCPUs, summing to 14 min.", "HSE06 single point with band energies (34 atoms, 3×3×3 k-mesh, bands at 6 k-points, spin-polarised): 3.2 min on 16 vCPUs (Intel Xeon).", "HSE06 single point, 4 runs (spin-polarised, cell with vacuum): from 3.7 min (68 atoms, 4 k-points) to 5.0 min (68 atoms, 9 k-points) on 16 vCPUs, summing to 17 min.", "Together these used 41 vCPU-hours.", "These runs were for 4 cuts of its faces together."]}}